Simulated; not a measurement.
{"series": "Capture at the (-2/-3) level of Zn_Al in wurtzite AlN, alone and with a neighbouring defect", "what_changes": "the neighbour", "about": "These values are gathered from the members' own records, and the series may have further members that aren't given here. A pair of members is compared in the methods that have both. The methods disagree on it if two put it in opposite orders, each by more than any stated margin, and it's otherwise too close to tell if one is within that margin. Signs are counted likewise. A percentage is null where the mean size is within the margin. Agreement between methods doesn't show that they're right.", "quantities": [{"quantity": "the level above the valence band, in eV", "methods_and_checks": ["DFT, in supercells of 120 to 224 sites, with the screened hybrid HSE06, r²SCAN with 1/ε∞ of exact exchange (DD-r²SCAN), the middle-range hybrid HISS and plain r²SCAN. Each has its own band edges and its own curves, along the line between the two charges' minima. A small v is a vacancy. HSE06's levels passed their lab check, missing 55 measured ones, mostly in Si, Ge and GaN, by 0.13 eV on average (10% of the gap), while HISS's and r²SCAN's failed it. HSE06's differences within a host missed by 0.14 eV, nearly their own mean size, its only three in oxides were about 0.4 eV too shallow, and no gate oxide or silicon nitride was checked."], "members": [{"member": "Zn_Al–v_Al", "note": "Its own record has further notes.", "HSE06": 2.95, "DD-r²SCAN": 3.53, "HISS": 3.47, "r²SCAN": 2.46}, {"member": "Li_Al–Zn_Al", "note": "Its own record has further notes.", "HSE06": 2.76, "DD-r²SCAN": 3.33, "HISS": 3.27, "r²SCAN": 2.29}], "agreement": {"margin": 0.03, "all methods": {"on_each_member's_sign": {"agree": 2, "disagree": 0}, "on_each_pair's_order": {"agree": 1, "disagree": 0}}, "DD-r²SCAN against HSE06": {"on_each_member's_sign": {"agree": 2, "disagree": 0}, "on_each_pair's_order": {"agree": 1, "disagree": 0}, "mean_difference": 0.575, "mean_absolute_difference_as_percent_of_the_mean_size": 20.1, "mean_absolute_difference_in_changes_between_members_as_percent_of_their_mean_size": 5.3}, "HISS against HSE06": {"on_each_member's_sign": {"agree": 2, "disagree": 0}, "on_each_pair's_order": {"agree": 1, "disagree": 0}, "mean_difference": 0.515, "mean_absolute_difference_as_percent_of_the_mean_size": 18.0, "mean_absolute_difference_in_changes_between_members_as_percent_of_their_mean_size": 5.3}, "r²SCAN against HSE06": {"on_each_member's_sign": {"agree": 2, "disagree": 0}, "on_each_pair's_order": {"agree": 1, "disagree": 0}, "mean_difference": -0.48, "mean_absolute_difference_as_percent_of_the_mean_size": 16.8, "mean_absolute_difference_in_changes_between_members_as_percent_of_their_mean_size": 10.5}}}, {"quantity": "the mean of the two charges' relaxation energies, in eV", "methods_and_checks": ["DFT, in supercells of 120 to 224 sites, with the screened hybrid HSE06, r²SCAN with 1/ε∞ of exact exchange (DD-r²SCAN), the middle-range hybrid HISS and plain r²SCAN. Each has its own band edges and its own curves, along the line between the two charges' minima. A small v is a vacancy. These missed their lab check: 20 in HSE06, mostly in GaN, were too large by 0.17 eV on average (53% of their mean), as an offset and not a factor, though changes within a host were good to 28%."], "members": [{"member": "Zn_Al–v_Al", "note": "Its own record has further notes.", "HSE06": 0.74, "DD-r²SCAN": 0.82, "HISS": 0.88, "r²SCAN": 0.58}, {"member": "Li_Al–Zn_Al", "note": "Its own record has further notes.", "HSE06": 0.77, "DD-r²SCAN": 0.85, "HISS": 0.9, "r²SCAN": 0.63}], "agreement": {"margin": 0.03, "all methods": {"on_each_member's_sign": {"agree": 2, "disagree": 0}, "on_each_pair's_order": {"agree": 0, "disagree": 0, "too_close_to_tell": 1}}, "DD-r²SCAN against HSE06": {"on_each_member's_sign": {"agree": 2, "disagree": 0}, "on_each_pair's_order": {"agree": 0, "disagree": 0, "too_close_to_tell": 1}, "mean_difference": 0.08, "mean_absolute_difference_as_percent_of_the_mean_size": 10.6, "mean_absolute_difference_in_changes_between_members_as_percent_of_their_mean_size": 0.0}, "HISS against HSE06": {"on_each_member's_sign": {"agree": 2, "disagree": 0}, "on_each_pair's_order": {"agree": 0, "disagree": 0, "too_close_to_tell": 1}, "mean_difference": 0.135, "mean_absolute_difference_as_percent_of_the_mean_size": 17.9, "mean_absolute_difference_in_changes_between_members_as_percent_of_their_mean_size": 33.3}, "r²SCAN against HSE06": {"on_each_member's_sign": {"agree": 2, "disagree": 0}, "on_each_pair's_order": {"agree": 0, "disagree": 0, "too_close_to_tell": 1}, "mean_difference": -0.15, "mean_absolute_difference_as_percent_of_the_mean_size": 19.9, "mean_absolute_difference_in_changes_between_members_as_percent_of_their_mean_size": 66.7}}}, {"quantity": "the classical barrier to capturing an electron, in eV, where the level is in the gap and the curves give one under 2.5", "methods_and_checks": ["DFT, in supercells of 120 to 224 sites, with the screened hybrid HSE06, r²SCAN with 1/ε∞ of exact exchange (DD-r²SCAN), the middle-range hybrid HISS and plain r²SCAN. Each has its own band edges and its own curves, along the line between the two charges' minima. A small v is a vacancy. These missed their lab check: half of 16 in HSE06 were 0.12 to 2.3 eV where the measured activation energy is under 0.09, so a high one doesn't show that the real capture is slow."], "members": [{"member": "Zn_Al–v_Al", "note": "Its own record has further notes. HSE06's, DD-r²SCAN's and HISS's rest on an extended curve."}, {"member": "Li_Al–Zn_Al", "note": "Its own record has further notes."}]}]}